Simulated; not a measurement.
{"formula": "K2Bi(IO3)5", "space_group": "Aem2", "property": "elastic stiffness", "method": {"name": "r²SCAN, from the stresses under strains of about 1% with the atoms relaxed, at 0 K", "program": "dft", "known_error": "In our tests of r²SCAN on semiconductors and insulators without moments, the bulk modulus was typically 6% from the measured one (167 crystals), and the shear modulus 4%, mostly too high (57)."}, "notes": ["The constants are the independent ones, in Voigt's notation, with x along a and y in the plane of a and b.", "The first three moduli are a polycrystal's, as Hill's means of Reuss's and Voigt's bounds, and they give the sound speeds and the Debye temperature. The hydrostatic bulk modulus is a single crystal's, in the limit of zero pressure. The minimum conductivity is Cahill's estimate of what vibrations alone would carry in the same solid fully disordered, at high temperature, and isn't the crystal's.", "An elastically stable crystal can still have unstable vibrations.", "The values leave out spin–orbit coupling.", "The remaining notes are on the crystal's structure and ground state.", "With spin–orbit coupling a gap in r²SCAN is usually too narrow, so it needn't be nearer the real one than the gap without."], "caution": "The crystal's structure or ground state is in some doubt; see the notes after the results.", "structure": {"cell": {"a": 8.233, "b": 23.176, "c": 8.225}, "sites": [["K", "4a", 0, 0, 0], ["K", "4c", 0.4916, 0.25, 0.0097], ["Bi", "4b", 0.5, 0, 0.4302], ["I", "4c", 0.0498, 0.25, 0.4769], ["I", "8d", 0.2432, 0.1361, 0.7809], ["I", "8d", 0.2654, 0.1055, 0.2683], ["O", "4c", 0.0968, 0.25, 0.6948], ["O", "8d", 0.0624, 0.0778, 0.2456], ["O", "8d", 0.1883, 0.192, 0.4229], ["O", "8d", 0.197, 0.1679, 0.9778], ["O", "8d", 0.286, 0.0634, 0.8538], ["O", "8d", 0.3039, 0.0794, 0.4761], ["O", "8d", 0.381, 0.0423, 0.1875], ["O", "8d", 0.4451, 0.166, 0.7566]], "relaxed_in": "r²SCAN", "starting_structure": "a measured one from the Crystallography Open Database"}, "values": {"bulk_modulus_GPa": 32.0, "shear_modulus_GPa": 17.8, "young_modulus_GPa": 45.0, "poisson_ratio": 0.27, "elastically_stable": true, "elastic_constants_GPa": {"C11": 55.3, "C12": 25.9, "C13": 8.2, "C22": 69.1, "C23": 23.0, "C33": 57.3, "C44": 18.9, "C55": 9.6, "C66": 24.6}, "density_g_per_cm3": 4.92, "hydrostatic_bulk_modulus_GPa": 31.1, "bulk_modulus_bounds_GPa": [31.1, 32.9], "shear_modulus_bounds_GPa": [16.7, 18.9], "universal_anisotropy_index": 0.74, "bulk_over_shear_modulus": 1.8, "young_moduli_along_x_y_z_GPa": [45.6, 50.4, 49.6], "linear_compressibilities_along_x_y_z_per_TPa": [13.8, 4.77, 13.6], "longitudinal_sound_speed_km_per_s": 3.37, "transverse_sound_speed_km_per_s": 1.9, "mean_sound_speed_km_per_s": 2.12, "debye_temperature_K": 245, "minimum_lattice_thermal_conductivity_W_per_m_K": 0.6}, "ground_state": {"method": "r²SCAN", "program": "dft", "energy_above_hull_meV_per_atom": 0, "magnetic_order": "none"}, "notes_on_the_results": {"notes": ["The remaining notes are on the crystal's structure and ground state.", "The ground state's band edges weren't searched for again with spin–orbit coupling, so its gap with that may be too wide.", "Without spin–orbit coupling, a wide gap in r²SCAN of an oxide of Bi is typically within about 10% of the measured edge of absorption."]}, "run_times": {"this_property": ["r²SCAN relaxation in a fixed cell for the elastic constants, 7 runs (46 atoms, 24 k-points): from 2.0 min (9 steps) to 3.4 min (8 steps) on 16 vCPUs (Intel Xeon), summing to 17 min."]}}